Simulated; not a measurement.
{"reaction": "SiF4(AsH3) → SiF4 + AsH3", "what": "Loss of AsH3 from (arsine)tetrafluorosilicon as a neutral molecule, in the gas", "ligands": {"AsH3": "arsine"}, "about": "Each species is calculated as one uncharged molecule in vacuum, in its lowest form found, whatever its form in a real solid, liquid or vapour. Molecules are chosen to fill series, and some have never been made.", "series": ["Loss of AsH3 from MF4(AsH3) as a neutral molecule, in the gas", "Loss of L from SiF4L as a neutral molecule, in the gas"], "method": {"program": "The DFT code, in Gaussian basis sets, with all electrons and scalar relativity (X2C).", "structures": "Shapes, conformers and spins were searched with the learned potential OrbMol-v2. The lowest few of each spin were then relaxed in PBE0-D3(BJ), which also gave the harmonic vibrations. That used x2c-TZVPPall on C and H, and the energies' basis on other atoms.", "energies": "Single points on those structures, each with a search for lower electronic states, in x2c-TZVPPall (quadruple zeta from K on) with added diffuse functions, and with no counterpoise correction. Open shells are unrestricted, and so is a singlet where that lowers it. Each species has the spin that is lowest in ωB97M-V, which is the main method. ωB97M(2) is a double hybrid.", "CCSD(T)": "On restricted Hartree–Fock orbitals, in x2c-TZVPPall, plus MP2's change on going to x2c-QZVPPall with added diffuse functions. Hf to Hg instead have cc-pwCVTZ-PP and cc-pwCVQZ-PP, with core potentials. The valence is correlated, with any shells just under it, and the rest is frozen. It isn't extrapolated to a complete basis.", "thermal_terms": "An ideal gas at 1 bar, of rigid rotors with PBE0-D3(BJ)'s unscaled harmonic vibrations. The entropy of modes under about 100 cm⁻¹ is damped by Grimme's formula. Only one conformer counts, so entropies and free energies of floppy molecules are rough. All the methods share these terms, and the spin–orbit shift.", "charges_and_bond_orders": "Intrinsic charges and spin populations come from the DFT code's own form of intrinsic atomic orbitals, and bond orders are Wiberg–Mayer indices in similar orbitals.", "spin_orbit_coupling": "Only degenerate radicals' first-order lowering is counted, from their PBE0 orbitals, or for a free atom from the DFT code's built-in PBE atom."}, "check_against_measurements": "This reaction counts as unchecked, as the check had too few cases like it. On 25 measured binding enthalpies of neutral ligands (mostly CO on transition metals, and amines and ethers on group 13), ωB97M-V is off by a mean of 13 kJ/mol (12%), and misses the marks that were set beforehand.", "check_of_the_search": "Of 139 random reactions that were searched again, with 2.5 times the effort and other random starts, 0 of 263 species and 2 of 32 saddles came out over 4 kJ/mol lower. The largest fall in a barrier was 41 kJ/mol (13%). The reaction enthalpies moved by a mean of 0.1 kJ/mol (0.04%). That leaves out 1 whose repeat hadn't ended.", "products_less_reactants": {"enthalpy_at_298_K_kJ_per_mol": {"ωB97M-V": 2.8, "PBE0-D3(BJ)": 3.3, "r²SCAN-D4": 2.5, "ωB97M(2)": 1.7, "CCSD(T)": 1.6}, "agreement": "The 5 values leave its sign open, as at least one is within 4 kJ/mol of zero. They span 2 kJ/mol.", "its_parts_kJ_per_mol": {"ωB97M-V electronic energy": 7.9, "spin–orbit shift": 0.0, "PBE0-D3(BJ) zero-point energy": -1.8, "heating to 298 K": -3.3}, "PBE0-D3(BJ)_entropy_at_298_K_J_per_mol_K": 92, "ωB97M-V_Gibbs_energy_at_1_bar_kJ_per_mol": {"298 K": -25, "500 K": -48, "700 K": -71}, "D3(BJ)_dispersion's_part_of_PBE0's_value_kJ_per_mol": 5.0}, "the_broken_bond_in_PBE0-D3(BJ)": {"ligand": "AsH3", "binds": "not bonded to the centre", "distances_Å": {"Si–As": 3.82}, "bond_order": 0.03, "ligand's_intrinsic_charge_e": 0.02, "ligand's_Bader_charge_e": 0.03, "electronic_energy_to_part_the_unrelaxed_fragments_kJ_per_mol": 9, "their_relaxation_afterwards_kJ_per_mol": {"the rest": 0, "the ligand": 0}}, "ceilings_on_the_rate": {"method": "A rough ceiling, as no path was searched: the equilibrium constant, times the rate at which the two products would rejoin if every collision of hard spheres 5 Å across did so, and at most kT/h. A barrier to rejoining, a change of spin or the need to line up makes the real rate lower, perhaps by powers of ten. It's the forward rate alone, in the high-pressure limit, so a small molecule at a reactor's pressure can be far slower, and a surface far faster. The rates aren't checked against measurements, and an error of 10 kJ/mol changes one 8-fold at 300 °C. The methods share their entropies, whose error can be tenfold too, and isn't in the spread.", "200 °C": "In every method it's at the cap that kT/h sets, 10^13.0 per s, so the energies don't limit it.", "300 °C": "In every method it's at the cap that kT/h sets, 10^13.1 per s, so the energies don't limit it.", "400 °C": "In every method it's at the cap that kT/h sets, 10^13.1 per s, so the energies don't limit it."}, "species": [{"species": "SiF4(AsH3)", "name": "(arsine)tetrafluorosilicon", "formula": "H3AsF4Si", "spin": "singlet", "starts_relaxed": {"by the learned potential": 32, "by DFT, until clearly higher": 5}, "in_PBE0-D3(BJ)": {"bonds_to_the_centre": [{"ligand": "F", "count": 4, "distances_Å": {"Si–F": 1.562}, "bond_order": 0.7, "relaxed_force_constant_N_per_m": 623, "ligand's_intrinsic_charge_e": -0.54}, {"ligand": "AsH3", "count": 1, "binds": "not bonded to the centre", "distances_Å": {"Si–As": 3.82}, "bond_order": 0.03, "ligand's_intrinsic_charge_e": 0.02}], "angles_degrees": {"F–Si–F": [109, 110]}, "centre's_charge_e": {"intrinsic": 2.15, "Bader": 3.35}, "dipole_moment_D": 0.71, "highest_filled_level_eV": -8.06, "orbital_gap_eV": 7.48, "zero_point_energy_kJ_per_mol": 92.1, "entropy_at_298_K_J_per_mol_K": 415, "strongest_harmonic_infrared_bands_[cm⁻¹,km/mol]": [[368, 85], [1012, 280], [1027, 403], [2207, 85], [2224, 171]], "atoms_Å": "Si 0.000 0.000 0.000; F -0.260 0.020 -1.540; F -0.551 1.304 0.660; F 1.543 -0.070 0.245; F -0.666 -1.257 0.645; As -3.770 0.161 -0.597; H -4.463 1.280 -1.349; H -4.537 -0.908 -1.351; H -4.791 0.194 0.523"}}, {"species": "SiF4", "name": "silicon tetrafluoride", "formula": "F4Si", "spin": "singlet", "starts_relaxed": {"by the learned potential": 16, "by DFT, until clearly higher": 3}, "in_PBE0-D3(BJ)": {"bonds_to_the_centre": [{"ligand": "F", "count": 4, "distances_Å": {"Si–F": 1.561}, "bond_order": 0.7, "relaxed_force_constant_N_per_m": 631, "ligand's_intrinsic_charge_e": -0.54}], "angles_degrees": {"F–Si–F": [109]}, "centre's_charge_e": {"intrinsic": 2.17, "Bader": 3.35}, "dipole_moment_D": 0.0, "highest_filled_level_eV": -12.8, "orbital_gap_eV": 12.28, "zero_point_energy_kJ_per_mol": 33.0, "entropy_at_298_K_J_per_mol_K": 284, "strongest_harmonic_infrared_bands_[cm⁻¹,km/mol]": [[379, 132], [1026, 688]], "atoms_Å": "Si 0.000 0.000 0.000; F -0.203 -1.107 -1.082; F -1.383 0.619 0.378; F 0.654 -0.628 1.271; F 0.932 1.117 -0.567"}}, {"species": "AsH3", "name": "arsine", "formula": "H3As", "smiles": "[AsH3]", "spin": "singlet"}], "notes_on_the_results": {"remarks": ["In the lowest form found, AsH3 is only loosely held, over 1.3 times the sum of the covalent radii from the centre."]}, "run_times": ["search over shapes, conformers and spins, with the learned potential OrbMol-v2, 3 runs (4 to 9 atoms): 16 to 38 s each on 4 vCPUs (AMD EPYC).", "PBE0-D3(BJ) relaxations and vibrations, in the DFT code, 3 runs (4 to 9 atoms): 25 to 308 s each on 4 vCPUs (AMD EPYC).", "single points in four functionals, with PBE0's charges and bond orders, in the DFT code, 3 runs (4 to 9 atoms): 11 to 76 s each on 4 vCPUs (AMD EPYC).", "CCSD(T) in a triple-zeta basis, and MP2 in a quadruple-zeta one, in the DFT code (9 atoms): 53 s on 16 vCPUs (AMD EPYC).", "CCSD(T) in a triple-zeta basis, and MP2 in a quadruple-zeta one, in the DFT code (5 atoms): 8 s on 8 vCPUs (AMD EPYC).", "CCSD(T) in a triple-zeta basis, and MP2 in a quadruple-zeta one, in the DFT code (4 atoms): 5 s on 4 vCPUs (AMD EPYC).", "PBE0-D3(BJ) single points of the two unrelaxed fragments, in the DFT code (5 atoms): 5 s on 4 vCPUs (AMD EPYC)."]}